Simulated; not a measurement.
{"formula": "TlHCl2", "space_group": "I4/mcm", "property": "orbital make-up of the electronic states", "method": {"name": "r²SCAN+rVV10, with Löwdin's projections of the states", "program": "our DFT code", "known_error": "In our tests on 61 crystals, our DFT code and VASP agreed within 0.05 eV on a centre and 1 point on a share nine times in ten, but another choice of orbitals often changes a share by 10 to 60% of itself, and typically moves a centre by 0.1 eV, or by 0.3 for an early metal's d and 0.7 for a metal's p."}, "notes": ["Our DFT code projects the states on free atoms' orbitals, made orthogonal by Löwdin's method, and our own script averages over energy, so counts and shares are approximate.", "A shell's centre is the mean energy of the middle 80% of its filled states, over all its element's atoms, and its marks are the means around their 10% and 90% points. Its count includes its share of the bonds, so a formally empty shell has one too.", "Energies are from the valence-band top, and states are counted down to −12 eV, or −17 for Tl 6s, Tl 6p and Cl 3p. A shell may have gaps between its marks, so its centre is a mean and needn't be a level. Weight in a distant band can pull a mark far out, and the centre too.", "The shares of the highest filled and the lowest empty state are means over any states that are degenerate with them. Those within 0.3 eV can differ, since a flatter band nearby can outweigh that state.", "The rest of the states lies in shells that aren't named, such as most elements' outer s, or in no orbital, as between the atoms.", "These states are calculated without spin–orbit coupling, which would split Tl 6p.", "The remaining notes are on the crystal's structure and ground state.", "Without spin–orbit coupling, the gap in r²SCAN+rVV10 of a halide of Tl or Pb is typically about 10% too narrow.", "With spin–orbit coupling a gap in r²SCAN+rVV10 is usually too narrow, so it needn't be nearer the real one than the gap without."], "values": {"filled_shells": {"Tl 6s": {"electrons_per_atom": 1.9, "centre_eV": -3.2, "lower_mark_eV": -5.1, "upper_mark_eV": -0.8}, "Tl 6p": {"electrons_per_atom": 0.8, "centre_eV": null, "lower_mark_eV": null, "upper_mark_eV": -1.9}, "H 1s": {"electrons_per_atom": 0.5, "centre_eV": -5.91, "lower_mark_eV": -6.0, "upper_mark_eV": -5.3}, "Cl 3p": {"electrons_per_atom": 5.4, "centre_eV": -2.37, "lower_mark_eV": -5.4, "upper_mark_eV": -1.2}}, "shares_within_0.3_eV_of_the_valence_band_top_percent": {"Cl 3p": 61, "Tl 6s": 38, "Tl 6p": 1}, "shares_within_0.3_eV_of_the_conduction_band_bottom_percent": {"Tl 6p": 79, "Cl 3p": 3, "Tl 6s": 1, "the rest": 16}, "shares_of_the_highest_filled_state_percent": {"Cl 3p": 62, "Tl 6s": 38}, "shares_of_the_lowest_empty_state_percent": {"Tl 6p": 81, "H 1s": 1, "the rest": 18}}, "structure": {"cell": {"a": 7.031, "c": 7.66}, "sites": [["Tl", "4a", 0, 0, 0.25], ["H", "4d", 0, 0.5, 0], ["Cl", "8h", 0.1563, 0.6563, 0]], "relaxed_in": "r²SCAN+rVV10", "starting_structure": "a calculated one, made by putting other elements into a structure from the Materials Project or the Crystallography Open Database and relaxing it with the learned potential PET-OMat"}, "ground_state": {"method": "r²SCAN+rVV10", "program": "our DFT code", "energy_above_hull_meV_per_atom": 0, "magnetic_order": "none"}, "notes_on_the_results": {"notes": ["Part of Tl 6p lies far down, among the s bands, which pull its lower mark down to −15.1 eV, and can pull its centre too, which comes out at −4.96 eV, so neither is given as a value."]}, "run_times": {"this_property": ["Our DFT code, r²SCAN+rVV10 single point with density of states (8 atoms, 5×5×5 k-mesh, 11×11×11 k-mesh for the density of states): 7 s on 16 vCPUs (AMD EPYC)."]}}